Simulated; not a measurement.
{"material": "amorphous Nb₂O₅", "defect": "Al in place of Nb", "method": "These results are calculated by density functional theory, in the hybrid HSE06 unless a key names another functional. The film is modelled by 6 periodic cells, with no surface, which were chosen from 8 for a low energy and a wide gap. First the learned potential PET-MAD-S 1.6 quenched them from the melt at about 60 K/ps, with springs to keep hot anions from pairing. r²SCAN then aged each by keeping whichever of over 100 local disturbances lowered it, and r²SCAN+rVV10 relaxed it to zero stress. Plain r²SCAN then relaxed its atoms once more. Each site is a random Nb atom of a cell. The film only relaxes about the defect, and isn't melted or annealed with it, so an impurity that was there during growth may be bonded otherwise. Our plane-wave PAW DFT code relaxed each charge at fixed volume and spin, first in r²SCAN (500 eV) from distorted starts and from the neighbouring charges' structures, and then in HSE06 (450 eV) from the best of those, at Γ. Spin–orbit coupling and zero-point motion are left out. Charged cells have Kumagai and Oba's correction, and vertical levels that of Gake et al., both in our own code, with the film's dielectric constants from perturbation theory in r²SCAN, at Γ in one to three of its cells.", "known_error": "In our tests, mostly on vacancies, H and main-group guests in oxides and nitrides, a site's thermodynamic level in HSE06 moved by 0.05 eV in VASP at the same structures (root mean square), by 0.2 in a cell four times as large, and by 0.2 with 60% more starts, which moved a mean of six sites by 0.1. Most hardly moved, and a few by 1 eV or more. Those starts moved HSE06's vertical levels by 0.4 eV, and formation energies in both HSE06 and r²SCAN by 0.2, apart from two sites in Si₃N₄. Where we compared them, HSE06's gaps of such cells lay from about 1.5 eV under measured ones (SiO₂ and AlN) to about 1 over (Nb₂O₅), so whether a level near an edge is in a real film's gap isn't settled.", "check_against_measurements": "In HSE06, eleven vertical levels in amorphous oxides were 0.9 eV from measured absorption, photoemission and detrapping energies (root mean square), which misses our bar of 0.6, though an absorption also has the attraction that these leave out. The error in a change was 1.2 eV, against 2.1 for predicting none. HSE06's thermodynamic levels in two silicate glasses failed against redox potentials in melts: under 80% of pairs were in order, and changes were worse than predicting none. A melt compensates each charge and these cells don't, and the errors follow the defect's charge, by about 1 eV for each unit.", "warnings": ["Some of these results are doubtful; see the notes after them."], "definitions": "A level is the Fermi level at which two relaxed charges are equal in energy, whatever barrier lies between them. A vertical level keeps the atoms of its first charge, and has no attraction between electron and hole. Each method's edges are its own highest filled and lowest empty levels of the same cell with nothing added. They can be tail states, and they and the film's own traps can lie on the miscoordinated atoms that a fast quench leaves. U is the level at which a charge gains an electron less that at which it loses one. It is given only at sites where every carrier is on or beside the defect, and the spin on the Al changes in both steps with no bond between anions made or broken, so its mean needn't be the difference of the mean levels. A carrier counts as spread if under about half of it lies in a sphere of 15 atoms' volume. So small a cell can't hold a shallow, hydrogen-like state. A state with no unpaired electron is spin-restricted. Each method has its own state of each charge, which is the lowest that it found, except that one with a spread carrier has to be 0.7 eV lower to count, and one with a carrier trapped elsewhere 0.5 eV. Charges that weren't tried can be lower, as the film itself can trap further carriers. A bond is any contact within 0.45 Å of the covalent radii's sum that no third atom bridges at over 80°. Formation energies have the Fermi level at the method's own valence edge, and exchange atoms with fcc Al and bcc Nb. They leave out what the glass itself gained, where undoing the defect shows a gain. If the Al held all the change, its formal valence would be the charge plus 5.", "charges_tried": ["0", "−1", "−2"], "sites": 6, "levels": [{"charges": "0/−1", "above_valence_edge_in_hse06_ev": {"mean": 2.31, "standard_deviation": 0.18, "sites": 6}, "below_conduction_edge_in_hse06_ev": {"mean": 2.01, "standard_deviation": 0.2, "sites": 6}, "above_valence_edge_by_site_in_hse06_ev": [2.3, 2.61, 2.43, 2.13, 2.17, 2.21], "above_valence_edge_where_all_carriers_are_on_or_beside_the_defect_in_hse06_ev": {"mean": 2.34, "standard_deviation": 0.18, "sites": 5}, "above_valence_edge_in_r2scan_ev": {"mean": 1.39, "standard_deviation": 0.23, "sites": 6}, "notes_on_hse06": ["At 5 of the 6 sites the spin changes on the atoms beside the Al, and hardly on the Al itself.", "At 1 of the 6 sites a carrier lies mainly on the film's atoms beyond the defect's first neighbours at charge 0 and −1, in a trap that the film has anyway or that the defect made."]}, {"charges": "−1/−2", "above_valence_edge_in_hse06_ev": {"mean": 1.21, "standard_deviation": 0.17, "sites": 6}, "below_conduction_edge_in_hse06_ev": {"mean": 3.11, "standard_deviation": 0.14, "sites": 6}, "above_valence_edge_by_site_in_hse06_ev": [0.94, 1.25, 1.34, 1.32, 1.35, 1.05], "above_valence_edge_where_all_carriers_are_on_or_beside_the_defect_in_hse06_ev": {"mean": 1.18, "standard_deviation": 0.18, "sites": 5}, "above_valence_edge_in_r2scan_ev": {"mean": 0.46, "standard_deviation": 0.17, "sites": 6}, "notes_on_hse06": ["At 5 of the 6 sites the spin changes on the atoms beside the Al, and hardly on the Al itself.", "At 1 of the 6 sites a carrier lies mainly on the film's atoms beyond the defect's first neighbours at charge −1, in a trap that the film has anyway or that the defect made."]}, {"charges": "0/−2", "above_valence_edge_in_hse06_ev": {"mean": 1.76, "standard_deviation": 0.13, "sites": 6}, "below_conduction_edge_in_hse06_ev": {"mean": 2.56, "standard_deviation": 0.13, "sites": 6}, "above_valence_edge_by_site_in_hse06_ev": [1.62, 1.93, 1.88, 1.72, 1.76, 1.63], "above_valence_edge_where_all_carriers_are_on_or_beside_the_defect_in_hse06_ev": {"mean": 1.76, "standard_deviation": 0.14, "sites": 5}, "above_valence_edge_in_r2scan_ev": {"mean": 0.93, "standard_deviation": 0.12, "sites": 6}, "notes_on_hse06": ["At 1 of the 6 sites a carrier lies mainly on the film's atoms beyond the defect's first neighbours at charge 0, in a trap that the film has anyway or that the defect made."]}], "vertical_levels": [{"from_charge": "−1", "to_charge": "−2", "above_valence_edge_in_hse06_ev": {"mean": 3.19, "standard_deviation": 0.34, "sites": 5}, "below_conduction_edge_in_hse06_ev": {"mean": 1.12, "standard_deviation": 0.26, "sites": 5}, "above_valence_edge_by_site_in_hse06_ev": [2.71, 3.04, 3.6, null, 3.3, 3.33], "notes_on_hse06": ["At 1 of the 6 sites there is no value, as a carrier lay away from the defect, the orbital nearest the gap wasn't the defect's, the changed state wasn't found on it, or a calculation failed. The mean leaves such sites out."]}], "states_in_hse06": [{"charge": "0", "sites_by_where_its_carriers_lie": {"on or beside the defect": 5, "some trapped elsewhere in the film": 1}, "sites_where_it_is_the_lowest_of_the_charges_tried_somewhere_in_the_gap": 6, "sites_by_unpaired_electrons": {"0": 6}, "sites_with_a_new_bond_between_anions": {"O–O": 6}, "the_guests_spin_and_bonds_are_of": "the 5 of these sites with no carrier elsewhere", "bonds_of_the_added_Al": {"O": {"mean_number": 4.6, "mean_length_angstrom": 1.84}}, "formation_energy_in_r2scan_ev": {"mean": 3.13, "standard_deviation": 0.47, "sites": 6}}, {"charge": "−1", "sites_by_where_its_carriers_lie": {"on or beside the defect": 5, "some trapped elsewhere in the film": 1}, "sites_where_it_is_the_lowest_of_the_charges_tried_somewhere_in_the_gap": 0, "sites_by_unpaired_electrons": {"1": 6}, "sites_by_element_with_most_spin": {"O": 6}, "the_guests_spin_and_bonds_are_of": "the 5 of these sites with no carrier elsewhere", "spin_on_the_added_Al_where_the_state_has_unpaired_electrons": {"mean": 0.0, "standard_deviation": 0.0, "sites": 5}, "bonds_of_the_added_Al": {"O": {"mean_number": 5.0, "mean_length_angstrom": 1.86}}, "formation_energy_in_r2scan_ev": {"mean": 4.52, "standard_deviation": 0.32, "sites": 6}}, {"charge": "−2", "sites_where_it_is_the_lowest_of_the_charges_tried_somewhere_in_the_gap": 6, "sites_by_unpaired_electrons": {"0": 6}, "bonds_of_the_added_Al": {"O": {"mean_number": 4.5, "mean_length_angstrom": 1.82}}, "formation_energy_in_r2scan_ev": {"mean": 4.98, "standard_deviation": 0.3, "sites": 6}}], "film": {"cells": 6, "atoms_in_a_cell": {"Nb": 30, "O": 75}, "atoms_of_all_its_cells_by_number_of_bonds_in_r2scan": {"Nb": {"4": 2, "5": 55, "6": 112, "7": 11}, "O": {"1": 3, "2": 316, "3": 127, "4": 4}}, "density_in_r2scan_rvv10_g_per_cm3": 4.32, "static_dielectric_constant_in_r2scan": 28.46, "electronic_dielectric_constant_in_r2scan": 4.97, "gap_in_hse06_ev": 4.31, "gap_in_r2scan_ev": 3.21, "cells_found_to_trap_one_hole_stably_with_nothing_added_in_hse06": "6 of 6", "level_of_that_hole_above_valence_edge_in_hse06_ev": {"mean": 1.13, "standard_deviation": 0.15, "sites": 6}, "cells_found_to_trap_one_electron_stably_with_nothing_added_in_hse06": "6 of 6", "level_of_that_electron_above_valence_edge_in_hse06_ev": {"mean": 3.94, "standard_deviation": 0.12, "sites": 6}}, "notes_on_the_results": {"warnings": ["A later check found that this learned potential's quench tends to leave Nb₂O₅ too open. We haven't tested how that affects the defects."]}, "run_times": ["a batch of r²SCAN relaxations in our DFT code, 91 runs (105 atoms): 14 to 735 s each on 16 vCPUs (AMD EPYC, Intel Xeon).", "a batch of HSE06 relaxations in our DFT code, 44 runs (105 atoms): 58 to 1,408 s each on 16 vCPUs (AMD EPYC).", "a batch of HSE06 single points in our DFT code, 5 runs (105 atoms): 37 to 52 s each on 16 vCPUs (AMD EPYC)."]}